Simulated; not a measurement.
{"property": "core-level binding energies and their shifts (XPS)", "surface": "bare Al(111)", "species": "What this step leaves on the surface.", "step": "Further dissociation, on bare Al(111): first SiH₄ dissociates at its bond to H; and in this step the fragment gives H to the face", "equation": "SiH₃* → SiH₂* + H*", "notation": "A star marks what is bound to the surface.", "molecules": ["SiH₄, silane"], "structure_from": "r²SCAN+rVV10 in our DFT code relaxed it, after a search with a learned potential. In that functional the step's energy is +0.48 eV, where a negative one is downhill. That doesn't show that the step occurs, and the product may have lower forms.", "series": ["Core levels after a step on several surfaces: first SiH₄ dissociates at its bond to H; and in this step the fragment gives H to the face, changing the surface", "Core levels after a step on bare Al(111): SiH₄ loses one H after another, the first as it arrives from the gas, changing the number of ligands already lost"], "slab": "The slab was cut from the bulk crystal, with 4 atomic layers. The lowest 2 are held at the bulk's places. Here its cell has 64 Al, Si and 4 H in all, on 1.10 nm², which makes 0.91 of the added species per nm².", "definition": "A binding energy is the energy that takes one electron out of that atom's core shell, with the other electrons relaxed and the nuclei held, as in the main line of an X-ray photoelectron spectrum (XPS). It counts from the Fermi level. For a shift from a gas, the clean face's work function is added. A shift is this line less the other, so that a positive one is a higher binding energy. Its initial-state part is the change in the depth of the shell's Kohn–Sham level without a hole, and its final-state part is the rest, which is negative where the hole is better screened. Satellites, multiplets and vibrations are left out.", "method": "Plane-wave PAW DFT in VASP 6.6.1, in r²SCAN, RPBE and PBEsol, all on that one structure, with a cutoff of 450 eV, real-space projectors, Gaussian smearing of 0.15 eV, a Γ-centred 3×3 mesh, and the Coulomb kernel cut off across the vacuum. The PAW files are Al_GW, Si_GW and H. Each energy is the difference of two self-consistent total energies, with and without the hole (ΔSCF). The hole is spherical and has no spin, and the rest of the core is frozen. The runs have no spin. The electron goes to the Fermi level. Our own classical correction, for a charge and its mirror image with the calculated dipole, takes out the repulsion of the hole's periodic images. Charges are Bader's, from critic2, and count the hole's own. They're only a rough guide to a shift, since a hole makes its atom's basin swell, and the border between two atoms of one element moves easily. So a species' gain of Bader electrons overstates what the hole draws from the slab, most of all where its atom is bonded to the surface. A bond here is a distance within about 0.4 Å of the sum of two covalent radii. For H that is 0.3 Å, so a line's fragment may be named without an H that bridges to the surface.", "scale": "The calculation gives only differences, so each functional is made to match one measured line of each element, which no shift depends on: Si 2p3/2 at 107.1 eV in SiH4 gas (our estimate from the 107.3 eV that Ozaki et al., 2016 give for Si 2p, which we take for the doublet's centre); Al 2p3/2 at 72.7 eV from the Fermi level in aluminium (as given by Preobrajenski et al., 2021).", "known_errors": "Our lab check was on faces of metals, clean and with atoms or small molecules. r²SCAN missed 19 measured shifts of the substrate's own top atoms by 0.07 eV on average, or 20% of their mean size (RPBE by 0.06 eV and PBEsol by 0.06 eV), and by 0.1 at most, and had the right sign in 15 of the 15 of 0.2 eV or more. It missed 34 binding energies by 0.20 eV on average, or 0.05% (RPBE by 0.26 eV and PBEsol by 0.27 eV), and by 0.7 at most. In a change of those from one species or surface to another it missed by 0.29 eV, or 23% of the changes' mean size. That met our own marks. It had no case like this one, with such a species on this sort of substrate, so these values' errors may be larger. On the molecules by which we chose the PAW files, r²SCAN's shifts differed on average from those of all-electron PySCF, whose whole core relaxes, by 0.18 eV for Si (7%; 6 molecules; 0.11 eV in the final-state part alone) and 0.15 eV for Al (6%; 6 molecules; 0.09 eV in the final-state part alone). In tests on Al, Cu or Ru, a line moved by 0.02 eV on average and 0.07 at most with the holes twice as far apart, at the same coverage (6 holes, in PBEsol); by 0.01 eV on average and 0.02 at most with a finer k-mesh (6 holes, in PBEsol); by 0.04 eV on average and 0.14 at most with a cutoff of 600 eV and exact projectors (6 holes, in r²SCAN). At the top of a tall species the holes' distance moved one by 0.11 eV. No thicker slab of a metal was tested. No shift of a surface species from a free molecule was checked against measurements, and such a one also has the error of the face's vacuum level. The lines are for this coverage, and include the field of the species in the other cells. In three PBEsol tests outside metals, a quarter of the coverage moved a line by 0.14 to 0.37 eV, or 14 to 27% of the species' change to the vacuum level. A line also depends on its structure: bonds 0.02 Å shorter moved one molecule's Hf 4f by 0.22 eV.", "doubts_on_the_structure": ["Each line's atom is described by its bonds in the structure that was used."], "substrate": {"about": "Its own lines are of a hole in a supercell of 64 atoms of the bulk crystal, at the slab's calculated lattice. The scales' crystals have lattices of their own, so even a pure metal's line can differ a little from the one that sets its scale.", "binding_energy_eV": {"Al 2p3/2": {"r²SCAN": 72.65, "RPBE": 72.64, "PBEsol": 72.64}}, "clean_face's_work_function_eV": {"r²SCAN": 4.07, "RPBE": 3.97, "PBEsol": 4.1}, "work_function_with_the_species_in_r²SCAN_eV": 4.42}, "lines": [{"line": "Si 2p3/2", "atom": "Si1", "which_is": "Si in SiH2, bonded to 2 H, and to 2 Al of the surface", "atoms_like_it_with_itself": 1, "bond_lengths_ang": {"H": [1.5, 1.5], "surface Al": [2.46, 2.47]}, "height_over_the_clean_face's_outermost_heavy_atom_ang": 2.1, "binding_energy_eV": {"r²SCAN": 98.8, "RPBE": 98.91, "PBEsol": 99.01}, "shifts": [{"from": "free SiH4's Si bonded to 4 H", "eV": {"r²SCAN": -4.23, "RPBE": -4.23, "PBEsol": -3.99}, "initial-state_part_in_r²SCAN_eV": -0.24, "final-state_part_in_r²SCAN_eV": -3.99}], "in_r²SCAN": {"bader_charge_without_and_with_the_hole_e": [0.22, -0.26], "species'_gain_of_bader_electrons_with_the_hole": 0.85, "correction_for_the_hole's_images_already_included_eV": -0.01}}, {"line": "Al 2p3/2", "atom": "Al2", "which_is": "surface Al bonded to 9 Al, and to Si of the species", "atoms_like_it_with_itself": 2, "bond_lengths_ang": {"Al": "2.72 to 2.99", "species Si": [2.46]}, "height_over_the_clean_face's_outermost_heavy_atom_ang": 0.1, "binding_energy_eV": {"r²SCAN": 72.53, "RPBE": 72.57, "PBEsol": 72.6}, "shifts": [{"from": "the substrate's own line", "eV": {"r²SCAN": -0.12, "RPBE": -0.07, "PBEsol": -0.05}, "initial-state_part_in_r²SCAN_eV": -0.15, "final-state_part_in_r²SCAN_eV": 0.03}], "in_r²SCAN": {"bader_charge_without_and_with_the_hole_e": [0.6, -1.16], "range_of_the_like_atoms'_initial-state_shifts_from_this_one_eV": [0.0, 0.2], "correction_for_the_hole's_images_already_included_eV": 0.0}}, {"line": "Al 2p3/2", "atom": "Al3", "which_is": "surface Al bonded to H and 6 Al", "atoms_like_it_with_itself": 1, "bond_lengths_ang": {"H": [1.62], "Al": [2.82, 2.84, 2.85, 2.85, 2.86, 2.86]}, "height_over_the_clean_face's_outermost_heavy_atom_ang": 0.3, "binding_energy_eV": {"r²SCAN": 72.46, "RPBE": 72.51, "PBEsol": 72.51}, "shifts": [{"from": "the substrate's own line", "eV": {"r²SCAN": -0.19, "RPBE": -0.13, "PBEsol": -0.13}, "initial-state_part_in_r²SCAN_eV": -0.28, "final-state_part_in_r²SCAN_eV": 0.09}], "in_r²SCAN": {"bader_charge_without_and_with_the_hole_e": [0.92, -0.47], "correction_for_the_hole's_images_already_included_eV": 0.0}}], "agreement_of_the_functionals": {"shifts_whose_sign_they_agree_on": 2, "shifts_whose_sign_they_disagree_on": 0, "other_shifts_within_0.1_eV_of_zero_in_one_or_more": 1, "their_mean_span": "0.12 eV, or 8% of the shifts' mean size"}, "clean_face's_top_atoms'_binding_energies_in_r²SCAN_eV": ["Al bonded to 9 Al, 0.0 Å deep: 72.58", "Al bonded to 12 Al, 2.3 Å deep: 72.63"], "structure": {"about": "In Å, with z along the outward normal. The atoms with lines are numbered, and the rest of the species and the slab's nearest atoms follow.", "cell_ang": [[11.281, 0.0, 0.0], [-5.641, 9.77, 0.0], [0.0, 0.0, 20.0]], "atoms": ["Si1 0.00 0.00 0.00", "Al2 -0.62 -1.36 -1.95", "Al3 -6.21 -1.25 -1.72", "H 1.00 -0.57 0.96", "H -1.09 0.63 0.81", "H -6.20 -1.25 -0.11", "Al 0.90 1.22 -1.95", "Al -1.98 -3.71 -2.09", "Al 0.85 -3.71 -2.11", "Al -3.40 -1.25 -2.12", "Al -9.00 -1.28 -2.14", "Al -4.80 -3.69 -2.13", "Al -7.60 1.21 -2.12", "Al -0.56 -2.86 -4.39", "Al -4.81 1.21 -2.11", "Al -7.63 -3.69 -2.12", "Al -1.96 -0.43 -4.37", "Al -10.46 -0.41 -4.32", "Al -2.01 1.24 -2.14", "Al -4.83 -0.44 -4.37", "Al -6.21 -2.85 -4.38", "Al -7.60 -0.44 -4.39", "H 0.86 3.00 -1.18"]}, "run_times": ["the ground state of a slab in VASP, in PBEsol and then RPBE and then r²SCAN (69 atoms): 418 s on 16 vCPUs (AMD EPYC).", "a core hole of a slab in VASP, in PBEsol and then RPBE and then r²SCAN, 3 runs (69 atoms): 319 to 439 s each on 16 vCPUs (AMD EPYC, Intel Xeon)."]}